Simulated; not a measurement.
{"material": "amorphous Ho₀.₇Ti₀.₃O₁.₂N₀.₃ on GaN", "family": "amorphous insulators on GaN and silicon carbide", "design": {"channel": "GaN", "host": "Ho", "guest": "Ti", "share": 0.3, "nitrogen": 0.2}, "what": "one cell of amorphous Ho₀.₇Ti₀.₃O₁.₂N₀.₃", "formula": "Ho28Ti12N12O48", "method": "Quenched from the melt with the learned potential PET-MAD, which also gave the vibrations, and relaxed with its cell in r²SCAN (our DFT code). The gap with vibrations is from one snapshot, so its difference from the gap at rest is noisy. A gap is at Γ. It passes over one filled level for every 20 anions, and up to as many empty ones that are spread over fewer than ten atoms. The optical permittivity is from r²SCAN in VASP.", "check_against_measurements": {"summary": "Barriers for holes were compared with 18 photoemission values from three groups, mostly of simple oxides on GaN. A change of insulator within one group's values was 0.63 eV off, against 1.03 eV for predicting no change, but among the metal oxides alone it was hardly better than predicting no change. Barriers for electrons failed the same check (1.6 eV off, no better than no change), and oxynitrides, the interface's own dipole and the other properties are unchecked.", "properties": {"barrier for holes": {"bar": "missed, with an error in a change of 0.63 eV, where 0.5 was allowed and predicting no change gives 1.03", "least_change_taken_as_resolved": "0.65 eV"}}, "failed": {"barrier for electrons": "an error in a change of 1.63 eV, against a bar of 0.50 and 1.60 for predicting no change"}}, "known_limit": "Against 12 measured cases on GaN and SiC, ten of this method's conduction edges were within about 0.8 eV, as often high as low. MgO's was about 3 eV too low, and that of an oxide of Al and Ti 1.5 eV too high. So a change in the barrier for electrons between insulators was no better than predicting none. Where our DFT code holds a lanthanide's 4f shell in the core, it uses pslibrary's PAW files with an added f projector. That projector was set by agreement with VASP, so a repeat in VASP isn't wholly independent.", "caveats": ["The learned potential treated Ho as Y. DFT has Ho with its 4f shell in the core, so the edges leave out any 4f levels.", "By our own rule, a cell is partly crystallised if its cations' strongest Bragg peak is over half a perfect crystal's. Glassy ones have 0.15 to 0.4 of it, and some lie between.", "The hybrid's gaps of these glasses can miss those of real films by about 2 eV either way. Silica's is 9.9 eV against a measured 8.9 (Afanas'ev and Stesmans, 2000), and MgO's barriers on GaN are 2.3 eV for holes and 0.1 for electrons, against a measured 1.2 and 2.8 (Supardan and colleagues, 2019)."], "quench_ps": 13.8, "partly_crystallised": false, "density_g_cm3": 7.187, "optical_permittivity_zz": 4.63, "gap_ev": {"r2scan": 3.016, "hse06": 3.986, "dielectric_dependent_pbe0": 4.454, "dielectric_dependent_pbe0_with_vibrations": 4.54}, "cations": {"Ho": {"anions_around": 6.321, "median_bond_angstrom": 2.277}, "Ti": {"anions_around": 4.75, "median_bond_angstrom": 1.9}}, "largest_force_left_ev_angstrom": 0.029, "structure_from_learned_potential": {"lattice_angstrom": [[11.359, 0.0, 0.0], [0.0, 11.359, 0.0], [0.0, 0.0, 11.359]], "sites_fractional": [["O", 0.4736, 0.3054, 0.1045], ["Ho", 0.747, 0.0212, 0.6745], ["Ho", 0.072, 0.6422, 0.5229], ["O", 0.7981, 0.1219, 0.8398], ["Ho", 0.6316, 0.143, 0.9386], ["N", 0.2165, 0.345, 0.5023], ["Ti", 0.358, 0.1947, 0.0741], ["Ho", 0.3515, 0.8921, 0.0945], ["O", 0.2401, 0.581, 0.613], ["Ti", 0.4022, 0.2412, 0.7648], ["Ho", 0.344, 0.7752, 0.3714], ["O", 0.2643, 0.9331, 0.2703], ["O", 0.8775, 0.6739, 0.5514], ["O", 0.1891, 0.5184, 0.8702], ["O", 0.4842, 0.8435, 0.9713], ["Ho", 0.145, 0.374, 0.3133], ["O", 0.7831, 0.5825, 0.343], ["O", 0.2492, 0.0512, 0.0556], ["Ho", 0.8192, 0.7276, 0.0517], ["O", 0.0023, 0.4684, 0.6053], ["O", 0.7184, 0.7514, 0.8619], ["Ho", 0.9222, 0.9608, 0.9009], ["O", 0.6677, 0.4158, 0.2015], ["O", 0.6287, 0.9226, 0.5549], ["O", 0.5337, 0.5716, 0.8563], ["N", 0.46, 0.075, 0.2098], ["O", 0.9427, 0.7931, 0.2229], ["O", 0.9921, 0.8543, 0.4832], ["O", 0.0393, 0.3104, 0.8387], ["Ho", 0.8586, 0.2977, 0.7717], ["Ti", 0.3716, 0.5354, 0.8487], ["Ti", 0.3195, 0.605, 0.1168], ["O", 0.2131, 0.2679, 0.0314], ["O", 0.3924, 0.5045, 0.0072], ["O", 0.5094, 0.3683, 0.4236], ["O", 0.6567, 0.6011, 0.5941], ["Ti", 0.0988, 0.158, 0.1371], ["O", 0.6667, 0.6236, 0.1016], ["Ho", 0.8489, 0.0465, 0.1672], ["Ti", 0.3455, 0.0705, 0.3216], ["O", 0.8655, 0.3334, 0.3951], ["O", 0.8002, 0.9184, 0.0402], ["O", 0.1612, 0.7333, 0.3677], ["Ho", 0.0928, 0.421, 0.0114], ["Ho", 0.0759, 0.9239, 0.6375], ["O", 0.1156, 0.9458, 0.8325], ["Ti", 0.5778, 0.7331, 0.5523], ["Ho", 0.5868, 0.25, 0.2456], ["Ho", 0.1488, 0.4089, 0.7005], ["O", 0.0671, 0.7329, 0.6985], ["Ho", 0.8684, 0.6965, 0.744], ["Ti", 0.2406, 0.1881, 0.5379], ["O", 0.2491, 0.1945, 0.2599], ["Ho", 0.8622, 0.4429, 0.2305], ["N", 0.4949, 0.792, 0.6916], ["N", 0.6545, 0.1586, 0.4294], ["Ho", 0.6099, 0.9657, 0.3633], ["Ti", 0.3437, 0.7207, 0.6498], ["N", 0.2544, 0.189, 0.7063], ["N", 0.4201, 0.6861, 0.2166], ["O", 0.8853, 0.9055, 0.7155], ["N", 0.0087, 0.1024, 0.0186], ["Ho", 0.8355, 0.776, 0.3881], ["Ho", 0.3728, 0.4673, 0.5275], ["O", 0.6302, 0.7659, 0.3871], ["O", 0.5198, 0.1665, 0.6727], ["Ho", 0.6265, 0.4648, 0.733], ["O", 0.814, 0.4962, 0.7544], ["Ho", 0.0739, 0.6513, 0.2118], ["Ho", 0.8273, 0.4951, 0.522], ["Ti", 0.574, 0.8218, 0.8452], ["Ho", 0.0823, 0.9294, 0.3415], ["Ho", 0.5858, 0.4599, 0.0224], ["Ho", 0.6006, 0.6008, 0.2768], ["O", 0.9496, 0.5496, 0.0895], ["N", 0.4345, 0.6615, 0.5102], ["N", 0.4035, 0.4111, 0.7275], ["O", 0.0186, 0.0848, 0.2581], ["Ho", 0.1426, 0.7372, 0.8742], ["O", 0.428, 0.9423, 0.4272], ["N", 0.2098, 0.5048, 0.1792], ["Ho", 0.4466, 0.9795, 0.6171], ["N", 0.7044, 0.3231, 0.5887], ["N", 0.4106, 0.1732, 0.914], ["O", 0.2212, 0.7354, 0.0646], ["O", 0.3917, 0.1559, 0.4772], ["Ho", 0.1697, 0.1269, 0.8872], ["O", 0.6625, 0.3336, 0.8851], ["O", 0.8817, 0.1585, 0.6106], ["O", 0.0228, 0.3128, 0.1715], ["O", 0.6054, 0.9784, 0.8084], ["Ti", 0.7994, 0.2267, 0.4901], ["O", 0.703, 0.1616, 0.1199], ["O", 0.9575, 0.7541, 0.9185], ["Ti", 0.5597, 0.2497, 0.5241], ["O", 0.2745, 0.857, 0.6062], ["O", 0.7921, 0.9582, 0.3267], ["O", 0.0195, 0.5241, 0.3496], ["O", 0.326, 0.6893, 0.8126], ["O", 0.1544, 0.0553, 0.4917]]}, "structure_after_r2scan": {"lattice_angstrom": [[11.57, 0.167, -0.197], [0.167, 10.631, 0.057], [-0.197, 0.057, 11.519]], "sites_fractional": [["O", 0.4602, 0.3217, 0.1314], ["Ho", 0.7251, 0.0479, 0.6738], ["Ho", 0.0749, 0.6485, 0.5158], ["O", 0.8028, 0.1398, 0.8313], ["Ho", 0.6539, 0.1316, 0.9533], ["N", 0.2085, 0.3569, 0.5026], ["Ti", 0.3641, 0.1993, 0.0722], ["Ho", 0.3632, 0.884, 0.0988], ["O", 0.2408, 0.5887, 0.6073], ["Ti", 0.4165, 0.2455, 0.7701], ["Ho", 0.3444, 0.7637, 0.3716], ["O", 0.2689, 0.9302, 0.2703], ["O", 0.8878, 0.6469, 0.543], ["O", 0.179, 0.5315, 0.8664], ["O", 0.4879, 0.8508, 0.9714], ["Ho", 0.1366, 0.3692, 0.3113], ["O", 0.7815, 0.5617, 0.3441], ["O", 0.2544, 0.0444, 0.051], ["Ho", 0.8093, 0.7196, 0.0335], ["O", 0.9886, 0.4185, 0.628], ["O", 0.7107, 0.7322, 0.8596], ["Ho", 0.9131, 0.9675, 0.8909], ["O", 0.6697, 0.4099, 0.1971], ["O", 0.6235, 0.9274, 0.5536], ["O", 0.5212, 0.5907, 0.8677], ["N", 0.4625, 0.0726, 0.2072], ["O", 0.9061, 0.7977, 0.207], ["O", 0.9937, 0.8428, 0.4724], ["O", 0.0621, 0.2993, 0.8416], ["Ho", 0.8869, 0.3147, 0.7605], ["Ti", 0.3664, 0.5523, 0.8483], ["Ti", 0.3065, 0.5994, 0.1191], ["O", 0.2122, 0.2679, 0.0339], ["O", 0.3746, 0.5054, 0.0024], ["O", 0.5285, 0.3872, 0.4322], ["O", 0.683, 0.6343, 0.6304], ["Ti", 0.1035, 0.1446, 0.1317], ["O", 0.6629, 0.6318, 0.1103], ["Ho", 0.8648, 0.0134, 0.1653], ["Ti", 0.3518, 0.0706, 0.3172], ["O", 0.8718, 0.2938, 0.3733], ["O", 0.7838, 0.9316, 0.0152], ["O", 0.1611, 0.7322, 0.361], ["Ho", 0.0876, 0.4247, 0.0095], ["Ho", 0.0219, 0.9432, 0.6335], ["O", 0.0973, 0.9592, 0.8131], ["Ti", 0.5817, 0.7431, 0.5624], ["Ho", 0.5905, 0.2471, 0.2528], ["Ho", 0.1583, 0.4094, 0.7089], ["O", 0.0525, 0.7367, 0.6906], ["Ho", 0.8629, 0.6921, 0.7341], ["Ti", 0.2313, 0.192, 0.5446], ["O", 0.2404, 0.1909, 0.2669], ["Ho", 0.8594, 0.4318, 0.2181], ["N", 0.4901, 0.8036, 0.6911], ["N", 0.6653, 0.1571, 0.4393], ["Ho", 0.6136, 0.9639, 0.3599], ["Ti", 0.3446, 0.7309, 0.6408], ["N", 0.2703, 0.1925, 0.7101], ["N", 0.4164, 0.6765, 0.216], ["O", 0.8554, 0.9035, 0.7112], ["N", 0.0103, 0.0842, 0.0221], ["Ho", 0.8387, 0.7579, 0.3855], ["Ho", 0.3751, 0.4608, 0.5348], ["O", 0.6453, 0.7638, 0.3874], ["O", 0.5274, 0.1795, 0.6603], ["Ho", 0.6491, 0.4879, 0.7666], ["O", 0.8303, 0.4974, 0.8108], ["Ho", 0.0629, 0.6642, 0.2052], ["Ho", 0.8439, 0.4576, 0.5033], ["Ti", 0.5707, 0.8205, 0.8462], ["Ho", 0.1105, 0.9444, 0.3716], ["Ho", 0.5648, 0.4664, 0.0338], ["Ho", 0.603, 0.5941, 0.2807], ["O", 0.9427, 0.5532, 0.0894], ["N", 0.4449, 0.6562, 0.516], ["N", 0.3985, 0.4221, 0.7338], ["O", 0.0251, 0.069, 0.255], ["Ho", 0.1336, 0.7461, 0.8634], ["O", 0.4418, 0.9343, 0.4154], ["N", 0.1932, 0.5044, 0.1781], ["Ho", 0.4436, 0.9944, 0.5972], ["N", 0.7214, 0.3456, 0.621], ["N", 0.4229, 0.1829, 0.9239], ["O", 0.2169, 0.7402, 0.0619], ["O", 0.3674, 0.1471, 0.4746], ["Ho", 0.1781, 0.1269, 0.8835], ["O", 0.6385, 0.3395, 0.9093], ["O", 0.8837, 0.1102, 0.5777], ["O", 0.0221, 0.3091, 0.163], ["O", 0.6122, 0.9851, 0.8145], ["Ti", 0.8288, 0.1411, 0.4315], ["O", 0.71, 0.1432, 0.1434], ["O", 0.9527, 0.7571, 0.9101], ["Ti", 0.6022, 0.2779, 0.5395], ["O", 0.278, 0.8654, 0.5679], ["O", 0.8087, 0.9849, 0.3521], ["O", 0.0098, 0.5297, 0.346], ["O", 0.314, 0.7133, 0.803], ["O", 0.1187, 0.0754, 0.5128]]}, "run_times": ["r²SCAN and HSE06 on the channel's crystal in our DFT code (4 atoms): 11 s on 16 vCPUs (Intel Xeon).", "melt, quench and vibrations of the glass with PET-MAD, 6 runs (100 atoms): 1,833 to 1,997 s each on 4 vCPUs (AMD EPYC).", "r²SCAN relaxation of the glass in our DFT code, 6 runs (100 atoms): 248 to 917 s each on 16 vCPUs (AMD EPYC, Intel Xeon).", "levels of the glass in our DFT code, once with HSE06 and twice with dielectric-dependent PBE0, 6 runs (100 atoms): 270 to 608 s each on 16 vCPUs (AMD EPYC, Intel Xeon).", "melt and quench of the insulator on the channel with PET-MAD, 10 runs (284 atoms): 1,240 to 1,895 s each on 16 vCPUs (AMD EPYC).", "r²SCAN relaxation of the stack in our DFT code, 10 runs (374 atoms): 400 to 1,281 s each on 16 vCPUs (AMD EPYC, Intel Xeon)."]}